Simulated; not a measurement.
{"formula": "CeNpN2Te", "space_group": "I4mm", "property": "magnetic ground state among collinear orders", "method": {"name": "r²SCAN", "program": "dft", "known_error": "On compounds of Ce, Yb and the actinides in our tests, it told rightly whether a magnet has a net moment or is an antiferromagnet in 29 of 41, and gave moments to 30 of 43 that have no magnetic order."}, "notes": ["The moments are spins alone, and a site's is that within a sphere whose radius is about 0.4 of its atom's shortest bond.", "The values with spin–orbit coupling rest on a further run, with no atom moved and the spins started along c. All the others leave it out. A small change in an actinide's spin doesn't show that the coupling matters little.", "A partly filled 5f shell has several states in r²SCAN, and a calculation can end in one that is up to 0.1 eV per atom above the lowest, with another gap and another ranking of the magnetic orders.", "The moments on neptunium are the spins alone, without the orbital moment, which opposes the spin and is usually as large or larger. The real moments on neptunium, and their order, may be quite different, or they may vanish.", "r²SCAN puts the filled 5f levels of neptunium too high and the empty ones too low, so the real gap may be much wider than r²SCAN's.", "With spin–orbit coupling a gap in r²SCAN is usually too narrow, so it needn't be nearer the real one than the gap without."], "caution": "Some of these results are doubtful; see the notes after them.", "structure": {"cell": {"a": 3.972, "c": 12.82}, "sites": [["Ce", "2a", 0, 0, 0], ["Np", "2a", 0, 0, 0.3276], ["N", "4b", 0, 0.5, 0.4089], ["Te", "2a", 0, 0, 0.6598]], "relaxed_in": "r²SCAN", "starting_structure": "a calculated one from the Alexandria database"}, "values": {"magnetic_order": "antiferromagnetic", "kind_of_order_is_decided_in_this_method": false, "net_moment_μB_per_formula_unit": 0.0, "site_moments_μB": {"Np": [2.45, -2.45], "N": [0.09, -0.09, 0.02, -0.02]}, "with_spin_orbit": {"sizes_of_spin_moments_μB": {"Np": 2.27}}, "without_it_on_the_same_k_points": {"sizes_of_spin_moments_μB": {"Np": 2.45}}, "list_of_orders": [{"order": "the ground state's order (spins opposed in half of the Np–Np pairs at 3.95 Å and half at 6.99 Å)", "energy_meV_per_magnetic_atom": -133}, {"order": "spins opposed in all of the Np–Np pairs at 3.95 Å and half at 6.99 Å", "energy_meV_per_magnetic_atom": -98}, {"order": "spins opposed in none of the Np–Np pairs at 3.95 Å and all at 6.99 Å", "energy_meV_per_magnetic_atom": -93}, {"order": "parallel spins", "energy_meV_per_magnetic_atom": 0}]}, "ground_state": {"method": "r²SCAN", "program": "dft", "energy_above_hull_meV_per_atom": 8}, "notes_on_the_results": {"notes": ["By their coarse meshes of k-points, the list's energies can be several meV off.", "The magnetic order is undecided, since the states that were compared may fill their orbitals differently. The values are for the one that ends lowest. Spins are opposed in half of the Np–Np pairs at 3.97 Å and in all at 5.62 Å. The spins form alternating (101) layers, 3.8 Å apart.", "This is the lowest state found from 13 collinear starts. The list's distances and energies, per Np, are from rougher runs with fewer k-points, on one structure close to the final one. With the two compared states relaxed and with the full k-points, this state lies 33 meV per Np below parallel spins. In the list, the states at −93 and 0 are metals.", "Parallel spins weren't found with it split alike, so the difference between the two isn't a coupling of spins alone.", "A distortion to a lower symmetry strains the crystal by up to 1.9% and shifts atoms by up to 0.09 Å, which is averaged out in the structure that is given. Before that averaging, Np has 4 N at 2.21 to 2.29 Å."]}}